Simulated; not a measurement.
{"formula": "Y8MgC4", "space_group": "C2/m", "property": "electric field gradients and quadrupole couplings", "method": {"name": "r²SCAN", "program": "dft", "known_error": "In our tests on 74 crystals, none a known magnet or with a U, 83 quadrupole couplings lay typically 10% from the measured ones, but small ones can be far off, and in four salts with nearly degenerate d orbitals Fe's Mössbauer splittings were mostly 1.6 to 3 times too large."}, "notes": ["The gradients are for atoms at rest. Vzz is the tensor's principal value of largest size. A coupling is the size of eQVzz/h, for the isotope's tabulated quadrupole moment Q (Stone, IAEA, INDC(NDS)-0833, 2021). A site's number counts its element's sites in the structure's order.", "The gradients are those of the magnetic state, whose order, uneven filling of the orbitals or slight distortion can give a site a gradient or an asymmetry that the structure's symmetry forbids. Where it makes a site's atoms differ, the largest is given. An NQR line leaves out the hyperfine field of that order, which would split it.", "The remaining notes are on the crystal's structure and ground state.", "r²SCAN can give a metal moments that are too large, or that the real one lacks, and can choose the wrong order."], "caution": "Some of these results are doubtful; see the notes after them.", "structure": {"cell": {"a": 17.843, "b": 3.632, "c": 12.295, "beta": 132.29}, "sites": [["Y", "4i", 0.0421, 0, 0.7246], ["Y", "4i", 0.299, 0, 0.9405], ["Y", "4i", 0.3388, 0, 0.6578], ["Y", "4i", 0.3573, 0, 0.4002], ["Mg", "2a", 0, 0, 0], ["C", "4i", 0.1499, 0, 0.4687], ["C", "4i", 0.331, 0, 0.1705]], "relaxed_in": "r²SCAN", "starting_structure": "a calculated one from the Alexandria database"}, "values": {"sites": {"Y1": {"Vzz_1e21_V_per_m2": -15.0, "asymmetry": 0.85}, "Y2": {"Vzz_1e21_V_per_m2": 0.27, "asymmetry": 1.0}, "Y3": {"Vzz_1e21_V_per_m2": 0.96, "asymmetry": 0.56}, "Y4": {"Vzz_1e21_V_per_m2": -14.7, "asymmetry": 0.85}, "Mg": {"Vzz_1e21_V_per_m2": 0.91, "asymmetry": 0.38, "Vzz_axis": "along b (towards a neighbouring Mg)", "isotope": "25Mg", "quadrupole_coupling_size_MHz": 4.36, "highest_NQR_line_MHz": 1.28}, "C1": {"Vzz_1e21_V_per_m2": 0.76, "asymmetry": 0.58}, "C2": {"Vzz_1e21_V_per_m2": -0.61, "asymmetry": 0.9}}}, "ground_state": {"method": "r²SCAN", "program": "dft", "energy_above_hull_meV_per_atom": 52, "magnetic_order": "ferromagnetic", "kind_of_order_is_decided_in_this_method": false}, "notes_on_the_results": {"notes": ["At Y1, Y2, Y3, Y4, C1 and C2, a coarser mesh of k-points may change the gradient by up to a quarter, or by 0.04 × 10²¹ V/m² where it is small.", "Where the asymmetry is near 1, Vzz's sign and axis say little.", "The remaining notes are on the crystal's structure and ground state.", "The magnetic order is undecided, since a rougher run with opposed spins, which are slight within the atomic spheres, ended near or below parallel spins and wasn't followed up."]}, "run_times": {"this_property": ["r²SCAN single point with electric field gradients, 2 runs (13 atoms, spin-polarised): 9.7 min (320 k-points) and 18 min (648 k-points) on 16 vCPUs (AMD EPYC)."]}}